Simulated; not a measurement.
{"formula": "Mn3Al2Si3O12", "space_group": "Ia-3d", "property": "relaxed structure and ground state", "method": {"name": "HSEsol", "program": "dft", "in_general": "The crystal is relaxed with density functional theory in a plane-wave PAW code, using HSEsol, a hybrid of PBEsol with a quarter of exact exchange at short range, with spin. DFT starts from a learned potential's guess (PET-MAD or PET-OMat) where that lies near the starting structure, and from the starting structure too where the guess goes far. A few collinear magnetic orders are tried wherever a moment survives, and the relaxation keeps the starting symmetry unless such an order lowers it. All this is at 0 K, for perfectly ordered crystals, without zero-point energy, spin–orbit coupling, a Hubbard U or long-range dispersion forces. Here r²SCAN relaxes each crystal first and searches its magnetic orders. HSEsol then relaxes it again on a coarser k-mesh, and its energy is corrected to the usual mesh by the change that r²SCAN shows between the two. In HSE06, where we tested it, that leaves an error of about 2 meV per atom in an insulator, and up to 20 in a metal. Where both functionals give a crystal no moments and a gap of over 0.15 eV, and r²SCAN shows that the coarser mesh displaces its structure, that is corrected in the same way.", "caveats": ["HSEsol keeps HSE06's screening length, which HSE06's authors chose partly by its agreement with 13 solids' measured band gaps, and this crystal may have been among them."]}, "structure": {"cell": {"a": 11.528}, "sites": [["Mn", "24c", 0.125, 0, 0.25], ["Al", "16a", 0, 0, 0], ["Si", "24d", 0.375, 0, 0.25], ["O", "96h", 0.0348, 0.0483, 0.6522]], "relaxed_in": "HSEsol", "starting_structure": "a measured one from the Crystallography Open Database", "before_relaxation": {"space_group": "Ia-3d", "cell": {"a": 11.615}, "sites": [["Mn", "24c", 0.125, 0, 0.25], ["Al", "16a", 0, 0, 0], ["Si", "24d", 0.375, 0, 0.25], ["O", "96h", 0.0348, 0.0479, 0.6523]]}}, "values": {"volume_Å3_per_atom": 9.58, "density_g_per_cm3": 4.29, "formation_energy_eV_per_atom": -2.806, "band_gap_eV": 5.35, "least_direct_gap_eV": 5.41, "magnetic_order": "antiferromagnetic", "net_spin_moment_μB_per_formula_unit": 0.0, "largest_atomic_spin_moment_μB": 4.33}, "measured": ["Measured at 298 K: a = 11.615 Å (Rodehorst et al., American Mineralogist 87, 542, 2002; COD 9002692). The relaxed volume is 2.2% smaller. In the measured cell, the relaxed fractional coordinates put every atom within 0.01 Å of its measured place."], "notes_on_the_results": {"notes": ["Relaxed Mn₃Al₂Si₃O₁₂: space group Ia-3d, 80 atoms in the primitive cell, 9.58 Å³ per atom, 4.29 g/cm³", "Neighbours: Mn has 8 O (4 at 2.23 and 4 at 2.38 Å). Al has 6 O at 1.88 Å [AlO₆ octahedron]. Si has 4 O at 1.63 Å [SiO₄ tetrahedron, angles 101 to 114°]. O has 1 Si at 1.63 Å, 1 Al at 1.88 Å (Si–O–Al 133°) and 2 Mn at 2.23 and 2.38 Å. The shortest Mn–Si distance is 2.88 Å, Mn–Al 3.22 Å, Al–Si 3.22 Å, Mn–Mn 3.53 Å and Si–Si 3.53 Å.", "Formation energy: −2.806 eV per atom, from antiferromagnetic δ-Mn (space group Im-3m, not its usual form), fcc Al (space group Fm-3m), Si (space group Fd-3m) and O₂ molecules.", "Magnetism: antiferromagnetic, with no net moment. Spins are opposed in 2/3 of the Mn–Mn pairs at 3.53 Å. The moments within atomic spheres, whose radii are about 0.4 of each atom's shortest bond and so grow with it, are Mn ±4.33; O ±0.04 and 0.00 μB. r²SCAN searched the magnetic orders from 20 collinear starts, and its best with opposed spins was then relaxed in HSEsol, as were parallel spins. In HSEsol it lies 5.4 meV per Mn below them. In r²SCAN itself, the best order with opposed spins lies 6.1 meV per Mn below parallel spins.", "r²SCAN had relaxed the crystal to 9.78 Å³ per atom.", "Band gap (HSEsol): 5.35 eV, indirect, from H to Γ. The least direct gap is 5.41 eV, at Γ. On this structure r²SCAN's gap is 3.67 eV, from N to Γ, and its least direct gap is 3.69 eV."]}, "run_times": {"this_calculation": ["The learned potential PET-OMat, first guess at the structure, which DFT may not use (80 atoms): 19 s on 4 vCPUs (Intel Xeon).", "r²SCAN single point, 26 runs (80 atoms, spin-polarised): from 10 s (2×2×2 k-mesh, light settings) to 68 s (4×4×4 k-mesh) on 16 vCPUs, summing to 11 min.", "r²SCAN single point, 3 runs (80 atoms, 2×2×2 k-mesh, spin-polarised): from 30 s (light settings) to 36 s on 4 vCPUs (AMD EPYC), summing to 96 s.", "r²SCAN relaxation (80 atoms, 3×3×3 k-mesh, spin-polarised, 5 steps): 36 s on 16 vCPUs (AMD EPYC).", "HSEsol single point, 4 runs (80 atoms, 2×2×2 k-mesh, spin-polarised): 4.5 to 7.2 min each on 32 vCPUs, summing to 25 min.", "HSEsol single point (80 atoms, 2×2×2 k-mesh, spin-polarised): 11 min on 16 vCPUs (AMD EPYC).", "PBEsol+U single point, 2 runs (80 atoms, 2×2×2 k-mesh, spin-polarised): 30 to 37 s each on 4 vCPUs (AMD EPYC).", "HSEsol relaxation, 2 runs (80 atoms, 2×2×2 k-mesh, spin-polarised, 5 steps): 19 to 22 min each on 32 vCPUs.", "r²SCAN single point with band energies, 2 runs (80 atoms, 4×4×4 k-mesh, spin-polarised): 3.2 min (bands at 51 k-points) and 3.5 min (bands at 33 k-points) on 16 vCPUs (AMD EPYC).", "Together these used 43 vCPU-hours."]}}